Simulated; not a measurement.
{"formula": "CaU3P4", "space_group": "Cmmm", "property": "electric field gradients and quadrupole couplings", "method": {"name": "r²SCAN", "program": "dft", "known_error": "In our tests on 74 crystals, none a known magnet or with a U, 83 quadrupole couplings lay typically 10% from the measured ones, but small ones can be far off, and in four salts with nearly degenerate d orbitals Fe's Mössbauer splittings were mostly 1.6 to 3 times too large."}, "notes": ["The gradients are for atoms at rest. Vzz is the tensor's principal value of largest size. A coupling is the size of eQVzz/h, for the isotope's tabulated quadrupole moment Q (Stone, IAEA, INDC(NDS)-0833, 2021). A site's number counts its element's sites in the structure's order.", "Spin–orbit coupling is left out, which can move the gradients at and beside U. In our tests it moved some heavy elements' by next to nothing, and Bi's in Bi₂Se₃ by over half.", "The gradients are those of the magnetic state, whose order, uneven filling of the orbitals or slight distortion can give a site a gradient or an asymmetry that the structure's symmetry forbids. Where it makes a site's atoms differ, the largest is given. An NQR line leaves out the hyperfine field of that order, which would split it.", "The remaining notes are on the crystal's structure and ground state.", "A partly filled 5f shell has several states in r²SCAN, and a calculation can end in one that is up to 0.1 eV per atom above the lowest, with another gap and another ranking of the magnetic orders. In our tests, r²SCAN's volumes for metals with moments on uranium ran from 4% too small to 7% too large.", "DFT can miss strong correlation in the 5f bands of uranium, so the real states at the Fermi level may be quite different.", "r²SCAN can give a metal moments that are too large, or that the real one lacks, and can choose the wrong order."], "caution": "Some of these results are doubtful; see the notes after them.", "structure": {"cell": {"a": 8.218, "b": 11.495, "c": 3.988}, "sites": [["Ca", "2a", 0, 0, 0], ["U", "2b", 0.5, 0, 0], ["U", "4f", 0.25, 0.25, 0.5], ["P", "4h", 0.2601, 0, 0.5], ["P", "4i", 0, 0.2523, 0]], "relaxed_in": "r²SCAN", "starting_structure": "a calculated one from the Alexandria database"}, "values": {"sites": {"Ca": {"Vzz_1e21_V_per_m2": 0.48, "asymmetry": 0.05, "Vzz_axis": "along c", "isotope": "43Ca", "quadrupole_coupling_size_MHz": 0.469, "highest_NQR_line_MHz": 0.101}, "U1": {"Vzz_1e21_V_per_m2": null}, "U2": {"Vzz_1e21_V_per_m2": null}, "P1": {"Vzz_1e21_V_per_m2": -0.85, "asymmetry": 0.4}, "P2": {"Vzz_1e21_V_per_m2": -0.8, "asymmetry": 0.72}}}, "ground_state": {"method": "r²SCAN", "program": "dft", "energy_above_hull_meV_per_atom": 2, "magnetic_order": "ferromagnetic"}, "notes_on_the_results": {"notes": ["In 10²¹ V/m², Vzz comes out as +4.97 (asymmetry 0.61) at U1 and +7.92 (asymmetry 0.40) at U2. That isn't given as a value, since the f shell may be partly filled, and this calculation can't be relied on for which of its orbitals are filled.", "At P1 and P2, a coarser mesh of k-points may change the gradient by up to a quarter, or by 0.04 × 10²¹ V/m² where it is small.", "The remaining notes are on the crystal's structure and ground state.", "The ground state's moments on uranium are the spins alone, without the orbital moments that spin–orbit coupling brings. The real moments on uranium, and their order, may be quite different, and in many such metals they vanish."]}, "run_times": {"this_property": ["r²SCAN single point with electric field gradients, 2 runs (8 atoms, spin-polarised): 3.0 min (960 k-points) and 4.5 min (2,176 k-points) on 16 vCPUs (Intel Xeon)."]}}